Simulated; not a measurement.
{"formula": "ZnNiF6", "space_group": "R-3", "property": "effective masses", "method": {"name": "r²SCAN+U without spin–orbit coupling or phonons, as the bare bands' conductivity masses, averaged over each edge's carriers at 300 K", "program": "The DFT code and BoltzTraP2 26.3.1", "known_error": "We have no test on bands as narrow as its electrons' and holes', whose masses depend strongly on the functional and the U, and whose real carriers often hop as small polarons."}, "notes": ["A carrier's mass is the harmonic mean over directions.", "The distance to the next band is the least at one k-point, among the states within 0.1 eV of the edge.", "Coordinates of k are in the reciprocal axes of the conventional cell.", "The remaining notes are on the crystal's structure and ground state.", "In a compound of low-spin Fe, Co or Ni without moments, the gap in r²SCAN+U can be too wide as well as too narrow."], "caution": "Some of these results are doubtful; see the notes after them.", "values": {"electron_mass_mₑ": 4.1, "electron_masses_by_direction_mₑ": {"in the ab plane": 5.5, "along c": 2.7}, "electron_density_of_states_mass_mₑ": 12, "effective_density_of_conduction_states_at_300_K_per_cm3": 9.9e+20, "conduction_bottom_at": "zone-boundary point k = (0, 0.5, 1)", "distance_to_the_next_conduction_band_eV": 0.24, "hole_mass_mₑ": 9.4, "hole_masses_by_direction_mₑ": {"in the ab plane": 7.4, "along c": 20}, "hole_density_of_states_mass_mₑ": 18, "effective_density_of_valence_states_at_300_K_per_cm3": 1.9e+21, "valence_top_at": "zone-boundary point k = (0, 0.5, 1)", "distance_to_the_next_valence_band_eV": 0.0}, "structure": {"cell": {"a": 4.839, "c": 13.084}, "sites": [["Zn", "3a", 0, 0, 0], ["Ni", "3b", 0, 0, 0.5], ["F", "18f", 0.0175, 0.3087, 0.5788]], "relaxed_in": "r²SCAN+U (U = 2.4 eV on Ni)", "starting_structure": "a calculated one from the Materials Project"}, "ground_state": {"method": "r²SCAN+U", "program": "dft", "energy_above_hull_meV_per_atom": 0, "magnetic_order": "none"}, "notes_on_the_results": {"notes": ["The gap of these bands, 2.10 eV, is well under HSE06's with spin–orbit coupling, 3.69, but HSE06 can overstate the gaps of such compounds, so either may be the nearer."]}, "run_times": {"this_property": ["r²SCAN+U single point with band energies, 2 runs (8 atoms, 448 k-points): 11 s (bands at 1 k-point) and 16 s (bands at 125 k-points) on 4 vCPUs (AMD EPYC).", "r²SCAN+U single point with band energies, 3 runs (8 atoms, 448 k-points): from 8 s (bands at 320 k-points) to 10 s (bands at 290 k-points) on 16 vCPUs (AMD EPYC), summing to 27 s.", "BoltzTraP2, band interpolation and Boltzmann transport (8 atoms, 6 bands, 383 irreducible k-points): 13 s on 4 vCPUs (AMD EPYC).", "Together these used 9.9 vCPU-minutes."]}}